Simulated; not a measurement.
{"formula": "Ba2InSbAs", "space_group": "P2_1/m", "property": "Bader charges", "method": {"name": "r²SCAN+rVV10, with Bader's analysis of the density", "program": "our DFT code", "known_error": "In our tests on over 100 crystals, our DFT code's and VASP's mean charges of an element differed by 0.01 e in the median, and by about 0.3 e at most, in perchlorates, where our DFT code's match a calculation with all the electrons."}, "notes": ["A Bader charge is not an oxidation state: in a salt it's usually smaller, and in an alloy it also counts how the atoms share the space.", "Our own script averages the atoms' charges, and gives any maximum of the density on a bond between two like atoms of a non-metal or metalloid to those atoms.", "Electrons between the atoms, as in an electride, count as an atom's unless the density has a maximum there.", "The values leave out spin–orbit coupling."], "structure": {"cell": {"a": 8.29, "b": 4.619, "c": 10.133, "beta": 110.36}, "sites": [["Ba", "2e", 0.1478, 0.25, 0.3883], ["Ba", "2e", 0.2499, 0.25, 0.9811], ["In", "2e", 0.5146, 0.25, 0.676], ["Sb", "2e", 0.6861, 0.25, 0.2816], ["As", "2e", 0.839, 0.25, 0.8291]], "relaxed_in": "r²SCAN+rVV10", "starting_structure": "a calculated one from the Alexandria database"}, "values": {"mean_charges_e": {"Ba": 1.29, "In": 0.15, "Sb": -1.26, "As": -1.47}, "mean_basin_volumes_Å3": {"Ba": 30.8, "In": 30.3, "Sb": 51.1, "As": 38.8}}, "ground_state": {"method": "r²SCAN+rVV10", "program": "our DFT code", "energy_above_hull_meV_per_atom": 93, "magnetic_order": "none"}, "run_times": {"this_property": ["Our DFT code, r²SCAN+rVV10 single point with Bader charges (10 atoms, 270 k-points): 22 s on 16 vCPUs (AMD EPYC)."]}}